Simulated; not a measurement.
{"title": "Ligand's decomposition on a metal, on bare Ru(0001): first NH₂ is adsorbed alone; and in this step it breaks at its N–H bond", "sort": "ligand's decomposition on a metal", "process": "Steps of this sort occur in chemical vapour and atomic layer deposition. These molecules and this surface are one of many combinations that were calculated for comparison, and need not be a working process.", "equation": "NH₂* → NH* + H*", "notation": "A star marks what is bound to the surface.", "surface": "bare Ru(0001), carrying the product of NH₃ → NH₂* + H", "molecules": ["NH₃, ammonia"], "series": [{"series": "on several surfaces: first NH₂ is adsorbed alone; and in this step it breaks at its N–H bond", "what_changes": "the surface", "here": "bare Ru(0001)"}], "method": {"slab": "The slab was cut from the bulk crystal, with 4 atomic layers. The lowest 2 are held at the bulk's places. The cell has r²SCAN+rVV10's own lattice constants. For this record DFT relaxed all but the 32 held atoms of the slab's 67 (Ru₆₄NH₂), in a periodic cell of 10.79 by 10.79 Å at 120° (1.01 nm²) that is 22.5 Å high.", "dft": "Plane-wave PAW DFT in our DFT code, with a cutoff of 510 eV (around which the plane waves fade out), a 3×3 mesh of k-points shifted from Γ by 0.5 and 0.5 of a step, Gaussian smearing of 0.2 eV and a dipole correction. Structures were converged on r²SCAN+rVV10's own forces, to 0.03 eV/Å unless a doubt says otherwise, by our optimiser, in which a learned potential only chooses the next point. Each energy is then a single point with a search for lower electronic states, magnetic ones included. The values in rev-vdW-DF2 and RPBE are such single points on r²SCAN+rVV10's structures, and not those methods' own minima or saddles. RPBE has no dispersion term, so can put a state that dispersion binds, as it does a large adsorbed molecule, far too high.", "search": "Paths were searched with the potential PET-MAD (PET-MAD-S 1.6, learned from r²SCAN without spin), with D3(BJ) added. From 6 choices of reacting atoms it relaxed 196 poses with the bonds half made, tried to climb from 8 of them to saddles, and drove the bonds from 20 other starts, and found 27 paths, repeats included. The choices were of these sorts: with the ligand's H brought to a Ru atom bonded to one N and nine Ru; with the ligand's H brought to a Ru atom bonded to nine Ru. A second learned potential made 128 further searches for saddles. The path that is given began as the second potential's proposal. 8 of the lowest paths were then tried in DFT. The record gives one that runs downhill from the gas if there is one, and otherwise the lowest, preferring those without side reactions. Each saddle has a negative curvature in DFT, and was followed down on both sides. A lower path, or another reaction altogether, may exist.", "zero_point_terms": "They are harmonic, from the vibrations of 5 atoms at and around the reacting bonds, with all the others held. Each is for r²SCAN+rVV10's own states, and needn't suit a method whose value is between others.", "warnings": "The optimiser's points go through the program's interface for dynamics, which can warn of a trajectory's energy whenever the search jumps to an unrelated structure. A real change of electronic state at a given structure shows against its single point, and is then listed as a doubt."}, "known_errors": ["This sort of step hasn't been checked against measurements. Where 17 of our saddles' energies from the gas were set against experiments, mostly for small molecules on silicon and metals, r²SCAN+rVV10 was off by 0.38 eV on average (70% of their mean size), and too low in 16. On the same structures the error was 0.30 eV (55%) in rev-vdW-DF2, 0.28 eV (51%) in RPBE.", "In 97 random steps of this kind, searched with one potential, a second search with twice the tries found a path more than 0.1 eV lower, or one with no barrier, in 16, where barriers averaged 0.9 eV. Three slower ones hadn't ended, and neither search can find a mechanism that wasn't among its routes.", "On our structures, mostly of non-metals, VASP's single points repeated 133 of r²SCAN+rVV10's barriers to 0.008 eV on average (1% of their mean size), and 159 reaction energies to 0.012 eV (1%). A finer k-mesh moved such values by under 0.01 eV on average (under 1%), and by 0.17 eV at most.", "Energies are electronic ones, extrapolated to no smearing, with no zero-point, thermal or entropy terms and no spin–orbit coupling. They hold for this slab and coverage, and the slab's size wasn't varied for this case."], "reacting_bonds": {"site_and_mechanism": "with the ligand's H brought to a Ru atom bonded to one N and nine Ru", "bonds_to_break": ["N65–H67"], "pairs_that_the_search_drew_together": ["H67–Ru55"], "bonds_free_to_break_or_stay": ["N65–Ru54", "N65–Ru55"]}, "outcome": "One saddle was found on the path.", "values": [{"quantity": "barrier", "definition": "The energy of the saddle less that of the surface before the step.", "eV": {"r²SCAN+rVV10": 0.68, "rev-vdW-DF2": 0.67, "RPBE": 0.78}, "agreement": "The slab's 2 methods with dispersion span 0.01 eV, or 1% of r²SCAN+rVV10's value.", "zero_point_term_to_add_eV": {"r²SCAN+rVV10": -0.16}}, {"quantity": "reverse barrier", "definition": "The energy of the saddle less that of the path's end.", "eV": {"r²SCAN+rVV10": 1.38, "rev-vdW-DF2": 1.3, "RPBE": 1.28}, "agreement": "The slab's 2 methods with dispersion span 0.08 eV, or 6% of r²SCAN+rVV10's value.", "zero_point_term_to_add_eV": {"r²SCAN+rVV10": -0.02}}, {"quantity": "reaction energy", "definition": "The energy of the path's end less that of the surface before the step. It's negative where the step releases energy. The product is the minimum in which this path ends, and may not be the lowest.", "eV": {"r²SCAN+rVV10": -0.7, "rev-vdW-DF2": -0.62, "RPBE": -0.5}, "agreement": "The slab's 2 methods with dispersion agree on the sign, and span 0.08 eV, or 11% of r²SCAN+rVV10's value. RPBE, without dispersion, has the same sign as r²SCAN+rVV10.", "zero_point_term_to_add_eV": {"r²SCAN+rVV10": -0.15}}], "rate_constants": {"about": "log₁₀ of rates in s⁻¹ over one saddle at one site, by harmonic transition-state theory. Each takes its method's energies, and r²SCAN+rVV10's quantum vibrations of the atoms that the zero-point terms cover, with those under 50 cm⁻¹ raised to that. The spread is that of the methods with dispersion. It isn't the whole error, since tunnelling, other paths, anharmonic motion and the other atoms' entropy are left out. None is given where a barrier is too low for the theory, or from a molecule that the method binds by under 3kT. They haven't been checked against measurements, and aren't rates of growth or etching.", "tables": [{"of": "From the surface before the step over the saddle.", "rates": [{"celsius": 100, "log10_per_second": {"r²SCAN+rVV10": 5.6, "rev-vdW-DF2": 5.7, "RPBE": 4.3}, "spread_in_decades": 0.1}, {"celsius": 200, "log10_per_second": {"r²SCAN+rVV10": 7.2, "rev-vdW-DF2": 7.2, "RPBE": 6.1}, "spread_in_decades": 0.0}, {"celsius": 300, "log10_per_second": {"r²SCAN+rVV10": 8.2, "rev-vdW-DF2": 8.2, "RPBE": 7.3}, "spread_in_decades": 0.0}, {"celsius": 400, "log10_per_second": {"r²SCAN+rVV10": 8.9, "rev-vdW-DF2": 8.9, "RPBE": 8.1}, "spread_in_decades": 0.0}]}, {"of": "Backwards from the path's end over the saddle.", "rates": [{"celsius": 100, "log10_per_second": {"r²SCAN+rVV10": -5.3, "rev-vdW-DF2": -4.2, "RPBE": -3.9}, "spread_in_decades": 1.1}, {"celsius": 200, "log10_per_second": {"r²SCAN+rVV10": -1.3, "rev-vdW-DF2": -0.4, "RPBE": -0.2}, "spread_in_decades": 0.9}, {"celsius": 300, "log10_per_second": {"r²SCAN+rVV10": 1.3, "rev-vdW-DF2": 2.0, "RPBE": 2.2}, "spread_in_decades": 0.7}, {"celsius": 400, "log10_per_second": {"r²SCAN+rVV10": 3.1, "rev-vdW-DF2": 3.7, "RPBE": 3.9}, "spread_in_decades": 0.6}]}]}, "notes": ["A separate search over sites and conformers found no product of this equation alone that lies more than 0.05 eV below this path's."], "states": {"about": "All of these are r²SCAN+rVV10's, unless a key names another method. An atom's number is its place in the cell, and a bonded neighbour is any atom within about 1.3 times the sum of the covalent radii, which at a saddle can be a mere contact. Energies count from the surface before the step, with any arriving gas far away. An imaginary wavenumber is from DFT's curvature along a direction that the optimiser's model gave, so its size is a lower limit. Stiff vibrations are the harmonic ones above 1300 cm⁻¹, of the atoms around the reacting bonds alone. A d band's centre is taken from 10 eV below the Fermi level to 5 eV above. The dipole is the whole cell's, and is positive where its positive end is on top.", "in_order": [{"state": "the surface before the step", "is": "a minimum", "energy_eV": 0.0, "lengths_Å": {"N65–H67": 1.02, "H67–Ru55": 2.74, "N65–Ru54": 2.11, "N65–Ru55": 2.11}, "stiff_vibrations_per_cm": [1555, 3436, 3514], "bonded_neighbours_Å": {"Ru54": "N65 2.11, 9 Ru at 2.61 to 2.74", "Ru55": "N65 2.11, 9 Ru at 2.61 to 2.74", "N65": "H66 1.02, H67 1.02, Ru54 2.11, Ru55 2.11", "H67": "N65 1.02"}, "bader_charges_e": {"Ru54": 0.15, "Ru55": 0.15, "N65": -1.12, "H67": 0.38}, "work_function_eV": 4.7, "d_band_centres_from_the_fermi_level_eV": {"Ru54": -1.69, "Ru55": -1.69}, "dipole_e_Å": 0.27}, {"state": "the path's start", "is": "a minimum", "energy_eV": 0.0, "lengths_Å": {"N65–H67": 1.02, "H67–Ru55": 2.86, "N65–Ru54": 2.11, "N65–Ru55": 3.0}, "other_bonds_since_the_reactants": "Ru50–N65 formed"}, {"state": "the saddle", "is": "a saddle", "energy_eV": 0.68, "lengths_Å": {"N65–H67": 1.35, "H67–Ru55": 1.7, "N65–Ru54": 2.05, "N65–Ru55": 2.11}, "imaginary_wavenumber_per_cm": 1126, "stiff_vibrations_per_cm": [1866, 3461], "bonded_neighbours_Å": {"Ru54": "N65 2.05, 9 Ru at 2.61 to 2.82", "Ru55": "H67 1.70, N65 2.11, 9 Ru at 2.59 to 2.78", "N65": "H66 1.02, H67 1.35, Ru50 2.05, Ru54 2.05, Ru55 2.11", "H67": "N65 1.35, Ru55 1.70"}, "bader_charges_e": {"Ru54": 0.15, "Ru55": 0.09, "N65": -1.06, "H67": 0.11}, "work_function_eV": 4.72, "dipole_e_Å": 0.26, "other_bonds_since_the_reactants": "Ru50–N65 formed"}, {"state": "the path's end", "is": "a minimum", "energy_eV": -0.7, "lengths_Å": {"N65–H67": 3.15, "H67–Ru55": 1.84, "N65–Ru54": 2.0, "N65–Ru55": 2.01}, "stiff_vibrations_per_cm": [3460], "bonded_neighbours_Å": {"Ru54": "N65 2.00, 9 Ru at 2.59 to 2.86", "Ru55": "H67 1.84, N65 2.01, 9 Ru at 2.61 to 2.83", "N65": "H66 1.02, Ru50 2.00, Ru54 2.00, Ru55 2.01", "H67": "Ru55 1.84, Ru60 1.93, Ru56 1.93"}, "bader_charges_e": {"Ru54": 0.19, "Ru55": 0.28, "N65": -1.1, "H67": -0.27}, "work_function_eV": 4.83, "dipole_e_Å": 0.19, "other_bonds_since_the_reactants": "Ru50–N65, Ru56–H67 and Ru60–H67 formed"}]}, "structures": {"about": "Positions in Å of the reacting groups and the atoms that hold them, with the vacuum along +z. The slab is periodic in its plane, so two bonded atoms may be printed a cell apart. The minima and saddles are r²SCAN+rVV10's.", "the path's start": "Ru50 0.03 3.11 12.37; Ru54 2.66 3.11 12.37; Ru55 1.35 5.50 12.28; Ru56 -0.01 7.79 12.30; Ru60 2.70 7.79 12.30; N65 1.34 3.06 14.02; H66 1.34 2.23 14.61; H67 1.35 3.87 14.63", "the saddle": "Ru50 -0.07 3.08 12.38; Ru54 2.75 3.08 12.39; Ru55 1.35 5.48 12.35; Ru56 -0.01 7.80 12.30; Ru60 2.70 7.79 12.30; N65 1.34 3.83 13.67; H66 1.35 3.57 14.65; H67 1.34 5.14 14.02", "the path's end": "Ru50 -0.08 3.07 12.38; Ru54 2.78 3.07 12.38; Ru55 1.34 5.51 12.39; Ru56 -0.01 7.78 12.32; Ru60 2.70 7.78 12.32; N65 1.35 3.86 13.53; H66 1.35 3.85 14.55; H67 1.35 7.01 13.45"}, "run_times": ["search for the lowest product with the learned potential PET-MAD and D3(BJ), 2 runs (67 to 68 atoms): 129 to 200 s each on 16 vCPUs (AMD EPYC).", "first guesses at the step's saddles with the learned potential PET-MAD and D3(BJ), 2 runs (67 to 68 atoms): 156 to 174 s each on 16 vCPUs (AMD EPYC, Intel Xeon).", "relaxations with a learned potential, and not DFT, 2 runs (67 atoms): 17 to 18 s each on one shared H100.", "checks of the proposed structures with the learned potential PET-MAD and D3(BJ), 3 runs (67 to 68 atoms): 15 to 36 s each on 8 vCPUs (AMD EPYC).", "r²SCAN+rVV10 relaxation in our DFT code, with the learned potential PET-MAD choosing the steps, 7 runs (64 to 67 atoms): 63 to 152 s each on 16 vCPUs (AMD EPYC, Intel Xeon).", "r²SCAN+rVV10 single point in our DFT code, with a search for lower electronic states, 10 runs (64 to 67 atoms): 371 to 1,358 s each on 16 vCPUs (AMD EPYC, Intel Xeon).", "r²SCAN+rVV10 relaxation of a molecule in our DFT code, with the learned potential PET-MAD choosing the steps (4 atoms): 14 s on 8 vCPUs (AMD EPYC).", "r²SCAN+rVV10 single point of a molecule in our DFT code, with a search for lower electronic states (4 atoms): 14 s on 8 vCPUs (AMD EPYC).", "search for the step's paths with the learned potential PET-MAD and D3(BJ) (67 atoms): 793 s on 16 vCPUs (Intel Xeon).", "searches for saddles and their ends with a learned potential, and not DFT, 3 runs (67 atoms): 5 to 49 s each on one shared H100.", "turning groups about their bonds, with no energies: 2 s on 4 vCPUs (Intel Xeon).", "r²SCAN+rVV10 search for saddles and their ends in our DFT code, with the learned potential PET-MAD choosing the steps (67 atoms): 3,962 s on 16 vCPUs (AMD EPYC).", "rev-vdW-DF2 single point in our DFT code, with a search for lower electronic states (67 atoms): 407 s on 16 vCPUs (Intel Xeon).", "RPBE single point in our DFT code, with a search for lower electronic states (67 atoms): 209 s on 16 vCPUs (AMD EPYC).", "rev-vdW-DF2 single points on 2 structures in our DFT code, with a search for lower electronic states (67 atoms): 412 s on 16 vCPUs (AMD EPYC).", "RPBE single points on 2 structures in our DFT code, with a search for lower electronic states (67 atoms): 589 s on 16 vCPUs (Intel Xeon).", "r²SCAN+rVV10 force constants by finite differences in our DFT code, 3 runs (67 atoms): 607 to 1,914 s each on 16 vCPUs (AMD EPYC, Intel Xeon)."]}